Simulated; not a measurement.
{"material": "NbB₂ on Cd₂SeTe(001)", "family": "semiconductors under one contact", "design": {"semiconductor": "Cd2SeTe", "face": "(001)", "contact": "NbB2"}, "name": "NbB₂ on Cd₂SeTe(001)", "semiconductor": "Cd2SeTe", "semiconductor_face": "(001)", "contact": "NbB2", "contact_structure": "AlB₂ type", "contact_space_group": "P6/mmm", "spin": "none, so any magnetic order is left out", "terminating_element": null, "segregated_element": null, "method": "Periodic cells of alternating semiconductor and contact, each with two interfaces and its own orientation of the contact, which takes the strain. The learned potential PET-MAD chose each cell's endings and arrangement. Our DFT code then relaxed all but the semiconductor's middle in r²SCAN (PAW, 480 eV). A barrier joins r²SCAN's Fermi level to the bulk's HSE06 band edges through the electrostatic potential in that middle, with spin–orbit coupling in the valence edge. It and the interface energy are means of the cell's two interfaces. The interface energy is against the bulk semiconductor and the strained contact, whose strain energy is the learned potential's, at the chemical potentials given, which are in the middle of any range that is left free, and against the pure element for any added atoms. That with no reservoir has each cell at the potentials that favour it least, of those that the two crystals allow with the difference between the two mixed elements held as given. A relaxation has settled once its forces are under 0.12 eV/Å and the next step promises under 0.03 eV, or once they are under 0.35 eV/Å and two steps have gained under 0.03 eV.", "check_against_measurements": {"summary": "The calculated electron barriers were compared with 84 published values, for cleanly laid metals and a few silicides on 16 semiconductors, and their difference between two semiconductors under one contact was 0.42 eV off (root mean square), or 0.38 eV without two partly finished cases. Diamond, SiC, GaN and ZnO were then set aside, as their barriers had been 0.6 to 1.2 eV off in separate checks of changing the contact, and on the other eleven it was 0.30 eV off, against 0.58 eV for predicting none, with barriers that were 0.16 eV too low on average, and nearly 0.4 eV on ZnS, ZnTe and CdTe. The difference between two contacts on one III–V crystal was worse than predicting none, and so was that between two nitrides or other such compounds on Si or Ge. On Ge, counting a later comparison, six of the seven contacts that were calculated under 0.35 eV measure 0.49 to 0.60. The ordered alloys, InAs, GaSb, AlSb, AlP, BP, BAs, BeTe, CdSe, the polar faces of CdS, compound contacts on any of these but Si and Ge, hole barriers, interface energies and the effect of changing the face are unchecked.", "properties": {"electron barrier": {"bar": "missed, with an error in a change of 0.42 eV, against a bar of 0.40 and 1.50 for predicting no change, once two partly finished cases are counted", "least_change_taken_as_resolved": "0.45 eV"}}, "failed": {"a barrier's change between two contacts on one III–V crystal": "an error in a change of 0.22 eV, against a bar of 0.40 and 0.17 for predicting no change", "a barrier's change between two nitrides or other such compounds on Si or Ge": "an error in a change of 0.36 eV, against a bar of 0.40 and 0.26 for predicting no change"}}, "notes": ["every interface is clean and at 0 K; the search lets the outer 3 to 4 Å of each crystal mix, which for a reactive metal can take up most or all of the contact, as that may be only 11 Å thick", "the search is short and can miss the lowest arrangement, and the barriers have no image lowering or band bending", "the k-mesh is shifted to leave out the zone's centre, so states at a band's very edge aren't sampled; a negative barrier means that the Fermi level lies in the band, and its size is rough", "VASP supplied the band edges' small steps from the k-mesh to the true extrema, and the spin–orbit shift", "the two mixed elements' chemical potentials differ as the energies of formation of CdSe and CdTe do, or as nearly as the contact allows", "Cd₂SeTe is an ordered crystal, which stands for the alloy with equal parts", "a parent compound's calculated gap is 0.2 to 0.4 eV too narrow, so this crystal's is probably narrower than the real alloy's"], "caution": "Some of these results are doubtful; see the notes after them.", "electron_barrier_eV": -0.22, "hole_barrier_eV": 1.31, "hse06_band_gap_eV": 1.1, "interface_energy_J_per_m2": 1.37, "interface_energy_with_no_reservoir_J_per_m2": 2.1, "values_are": "means over the cells", "cells_without_a_result": 0, "barrier_standard_error_eV": 0.24, "barrier_standard_error_is": "from the difference between a cell's two interfaces", "chemical_potentials_against_the_elements_eV": {"Cd": -0.55, "Se": -0.95, "Te": -0.55, "Nb": -1.13, "B": -0.57}, "cells": [{"contact_face": "(10-10)", "contact_strains_percent": [2.6, -4.2], "area_angstrom2": 40.5, "formula": "B40Cd18Nb24Se9Te12", "electron_barrier_eV": -0.25, "hole_barrier_eV": 1.34, "interface_energy_J_per_m2": 1.1, "rough_electron_barriers_at_the_semiconductors_upper_and_lower_faces_from_the_field_in_its_middle_eV": [-0.43, -0.06], "k_mesh": [4, 4, 1], "largest_force_eV_per_angstrom": 0.054, "relaxation_settled": true, "thickest_mixed_layer_angstrom": 0.0, "contact_atoms": 64, "contact_atoms_over_3.6_angstrom_from_the_semiconductors": 49, "structure_from_the_learned_potential": {"lattice_angstrom": [[4.5, 4.501, 0.0], [-4.5, 4.501, 0.0], [0.522, 0.512, 45.798]], "species": ["Nb", "Nb", "Nb", "Nb", "B", "B", "B", "B", "B", "B", "B", "B", "Nb", "Nb", "Nb", "Nb", "Te", "Se", "Cd", "Te", "Cd", "Te", "Te", "Cd", "Cd", "Se", "Se", "Cd", "Cd", "Te", "Te", "Cd", "Cd", "Se", "Se", "Cd", "Cd", "Te", "Te", "Cd", "Cd", "Se", "Se", "Cd", "Cd", "Te", "Te", "Cd", "Cd", "Se", "Se", "Cd", "Cd", "Te", "Te", "Nb", "Nb", "Nb", "Nb", "B", "B", "B", "B", "B", "B", "B", "B", "Nb", "Nb", "Nb", "Nb", "B", "B", "B", "B", "B", "B", "B", "B", "Nb", "Nb", "Nb", "Nb", "B", "B", "B", "B", "B", "B", "B", "B", "Nb", "Nb", "Nb", "Nb", "B", "B", "B", "B", "B", "B", "B", "B"], "cartesian_positions_angstrom": [[-0.51, 3.682, -19.079], [-2.767, 5.938, -19.072], [1.737, 5.933, -19.043], [-0.516, 8.186, -19.041], [-2.762, 3.68, -18.145], [-0.512, 5.931, -18.142], [-0.514, 1.439, -18.121], [1.728, 3.681, -18.118], [-1.635, 4.805, -17.315], [0.605, 2.564, -17.254], [0.608, 7.06, -17.236], [2.86, 4.808, -17.226], [-3.864, 4.805, -16.392], [-1.638, 7.033, -16.383], [-1.656, 2.572, -16.382], [0.594, 4.825, -16.377], [-1.616, 4.772, -14.456], [1.778, 5.896, -14.274], [0.606, 2.459, -14.183], [-0.622, 8.294, -14.098], [2.04, 6.73, -11.658], [0.216, 2.316, -11.231], [-0.493, 6.722, -10.798], [-4.439, 4.526, -9.323], [0.058, 4.497, -9.232], [2.295, 4.521, -7.813], [-2.246, 4.482, -7.815], [-2.25, 6.751, -6.324], [2.25, 6.751, -6.324], [0.0, 6.751, -4.631], [0.0, 2.25, -4.631], [0.0, 0.0, -2.94], [0.0, 4.501, -2.94], [2.25, 4.501, -1.47], [-2.25, 4.501, -1.47], [-2.25, 6.751, 0.0], [2.25, 6.751, 0.0], [0.0, 6.751, 1.693], [0.0, 2.25, 1.693], [0.0, 0.0, 3.384], [0.0, 4.501, 3.384], [2.25, 4.501, 4.854], [-2.25, 4.501, 4.854], [-2.25, 6.751, 6.324], [2.25, 6.751, 6.324], [0.011, 6.756, 8.038], [-0.012, 2.258, 8.036], [-4.383, 4.509, 9.707], [-0.114, 4.507, 9.712], [2.254, 4.299, 11.17], [-2.25, 4.739, 11.28], [-2.252, 2.282, 11.652], [2.258, 4.124, 13.865], [-0.027, 1.966, 13.96], [0.034, 6.466, 13.965], [2.259, 6.434, 15.99], [0.011, 4.201, 16.0], [0.003, 8.705, 16.001], [-2.247, 6.441, 16.01], [-2.245, 4.193, 16.768], [2.257, 4.19, 16.813], [0.002, 6.445, 16.871], [0.008, 1.944, 16.873], [1.133, 7.57, 17.713], [1.135, 3.071, 17.719], [-1.123, 5.315, 17.718], [3.376, 5.314, 17.722], [-1.12, 7.572, 18.627], [-1.123, 3.072, 18.628], [1.132, 5.317, 18.629], [-3.366, 5.314, 18.629], [1.132, 3.069, 19.543], [-1.124, 5.315, 19.541], [3.378, 5.316, 19.543], [1.133, 7.571, 19.539], [0.005, 1.943, 20.442], [-2.245, 4.193, 20.45], [2.255, 4.193, 20.451], [0.005, 6.444, 20.444], [0.008, 8.696, 21.343], [2.258, 6.446, 21.342], [-2.242, 6.445, 21.344], [0.007, 4.196, 21.343], [0.005, 1.943, 22.238], [-2.245, 4.193, 22.24], [2.256, 4.194, 22.24], [0.006, 6.444, 22.239], [3.381, 5.32, 23.141], [1.131, 7.57, 23.14], [1.131, 3.069, 23.138], [-1.119, 5.32, 23.138], [-1.117, 7.573, 24.034], [1.135, 5.321, 24.034], [-3.369, 5.322, 24.034], [-1.116, 3.069, 24.033], [3.382, 5.32, 24.938], [1.131, 7.57, 24.931], [1.132, 3.069, 24.928], [-1.119, 5.32, 24.928], [2.258, 4.197, 25.842], [0.011, 6.45, 25.833], [0.005, 1.943, 25.842], [-2.248, 4.191, 25.833]]}, "structure_relaxed_in_r2scan": {"lattice_angstrom": [[4.5, 4.501, 0.0], [-4.5, 4.501, 0.0], [0.526, 0.516, 45.828]], "species": ["Nb", "Nb", "Nb", "Nb", "B", "B", "B", "B", "B", "B", "B", "B", "Nb", "Nb", "Nb", "Nb", "Te", "Se", "Cd", "Te", "Cd", "Te", "Te", "Cd", "Cd", "Se", "Se", "Cd", "Cd", "Te", "Te", "Cd", "Cd", "Se", "Se", "Cd", "Cd", "Te", "Te", "Cd", "Cd", "Se", "Se", "Cd", "Cd", "Te", "Te", "Cd", "Cd", "Se", "Se", "Cd", "Cd", "Te", "Te", "Nb", "Nb", "Nb", "Nb", "B", "B", "B", "B", "B", "B", "B", "B", "Nb", "Nb", "Nb", "Nb", "B", "B", "B", "B", "B", "B", "B", "B", "Nb", "Nb", "Nb", "Nb", "B", "B", "B", "B", "B", "B", "B", "B", "Nb", "Nb", "Nb", "Nb", "B", "B", "B", "B", "B", "B", "B", "B"], "cartesian_positions_angstrom": [[-0.513, 3.672, -19.1], [-2.772, 5.932, -19.092], [1.732, 5.928, -19.076], [-0.515, 8.175, -19.078], [-2.766, 3.674, -18.127], [-0.515, 5.925, -18.127], [-0.518, 1.429, -18.122], [1.729, 3.676, -18.116], [-1.639, 4.8, -17.338], [0.605, 2.554, -17.28], [0.602, 7.054, -17.269], [2.859, 4.797, -17.247], [-3.887, 4.806, -16.388], [-1.647, 7.042, -16.375], [-1.646, 2.553, -16.378], [0.598, 4.806, -16.374], [-1.64, 4.774, -14.499], [1.743, 5.931, -14.28], [0.656, 2.523, -14.207], [-0.647, 8.333, -14.078], [2.068, 6.734, -11.684], [0.226, 2.31, -11.18], [-0.447, 6.716, -10.756], [-4.425, 4.525, -9.302], [0.074, 4.48, -9.21], [2.315, 4.521, -7.774], [-2.228, 4.483, -7.775], [-2.25, 6.751, -6.324], [2.25, 6.751, -6.324], [0.0, 6.751, -4.631], [0.0, 2.25, -4.631], [0.0, 0.0, -2.94], [0.0, 4.501, -2.94], [2.25, 4.501, -1.47], [-2.25, 4.501, -1.47], [-2.25, 6.751, 0.0], [2.25, 6.751, 0.0], [0.0, 6.751, 1.693], [0.0, 2.25, 1.693], [0.0, 0.0, 3.384], [0.0, 4.501, 3.384], [2.25, 4.501, 4.854], [-2.25, 4.501, 4.854], [-2.25, 6.751, 6.324], [2.25, 6.751, 6.324], [0.009, 6.748, 8.023], [-0.01, 2.247, 8.023], [-4.39, 4.495, 9.713], [-0.113, 4.494, 9.712], [2.248, 4.326, 11.133], [-2.252, 4.761, 11.252], [-2.241, 2.308, 11.757], [2.251, 4.103, 13.827], [-0.038, 1.952, 13.933], [0.03, 6.447, 13.951], [2.261, 6.42, 15.956], [0.027, 4.192, 15.951], [-0.007, 8.708, 15.956], [-2.255, 6.445, 15.978], [-2.243, 4.189, 16.776], [2.258, 4.192, 16.843], [0.005, 6.443, 16.871], [0.007, 1.94, 16.878], [1.13, 7.566, 17.685], [1.135, 3.068, 17.706], [-1.12, 5.317, 17.688], [3.382, 5.314, 17.71], [-1.123, 7.574, 18.632], [-1.124, 3.07, 18.624], [1.138, 5.312, 18.631], [-3.365, 5.311, 18.63], [1.132, 3.067, 19.53], [-1.119, 5.314, 19.519], [3.382, 5.317, 19.53], [1.134, 7.568, 19.518], [0.007, 1.941, 20.447], [-2.245, 4.19, 20.439], [2.258, 4.192, 20.448], [0.009, 6.444, 20.441], [0.012, 8.692, 21.338], [2.257, 6.447, 21.336], [-2.242, 6.437, 21.335], [0.001, 4.193, 21.334], [0.01, 1.944, 22.228], [-2.242, 4.191, 22.234], [2.256, 4.19, 22.23], [0.009, 6.442, 22.23], [3.381, 5.316, 23.156], [1.135, 7.569, 23.155], [1.134, 3.068, 23.153], [-1.119, 5.316, 23.154], [-1.12, 7.562, 24.044], [1.127, 5.313, 24.043], [-3.359, 5.319, 24.043], [-1.116, 3.074, 24.042], [3.382, 5.316, 24.943], [1.134, 7.567, 24.946], [1.135, 3.068, 24.94], [-1.118, 5.318, 24.947], [2.261, 4.195, 25.864], [0.015, 6.449, 25.863], [0.006, 1.94, 25.862], [-2.247, 4.186, 25.864]]}}, {"contact_face": "(10-11)", "contact_strains_percent": [5.3, -3.3], "area_angstrom2": 40.5, "formula": "B36Cd16Nb18Se10Te8", "electron_barrier_eV": -0.18, "hole_barrier_eV": 1.28, "interface_energy_J_per_m2": 1.65, "rough_electron_barriers_at_the_semiconductors_upper_and_lower_faces_from_the_field_in_its_middle_eV": [0.27, -0.64], "k_mesh": [4, 4, 1], "largest_force_eV_per_angstrom": 0.064, "relaxation_settled": true, "thickest_mixed_layer_angstrom": 0.0, "contact_atoms": 54, "contact_atoms_over_3.6_angstrom_from_the_semiconductors": 36, "structure_from_the_learned_potential": {"lattice_angstrom": [[4.5, 4.501, 0.0], [-4.5, 4.501, 0.0], [-2.371, 2.243, 38.958]], "species": ["B", "B", "B", "Nb", "Nb", "Nb", "B", "B", "B", "B", "B", "B", "Nb", "Nb", "Nb", "B", "B", "B", "Se", "Se", "Cd", "Cd", "Te", "Te", "Cd", "Cd", "Se", "Se", "Cd", "Cd", "Te", "Te", "Cd", "Cd", "Se", "Se", "Cd", "Cd", "Te", "Te", "Cd", "Cd", "Se", "Se", "Cd", "Cd", "Te", "Te", "Cd", "Cd", "Se", "Se", "B", "B", "B", "Nb", "Nb", "Nb", "B", "B", "B", "B", "B", "B", "Nb", "Nb", "Nb", "B", "B", "B", "B", "B", "B", "Nb", "Nb", "Nb", "B", "B", "B", "B", "B", "B", "Nb", "Nb", "Nb", "B", "B", "B"], "cartesian_positions_angstrom": [[3.431, 3.751, -18.358], [-1.069, 5.248, -18.358], [-1.078, 2.249, -18.329], [1.462, 2.25, -18.02], [-3.05, 3.749, -17.982], [1.45, 5.252, -17.982], [-0.486, 6.75, -17.66], [-0.501, 0.747, -17.648], [-0.502, 3.751, -17.649], [0.575, 0.763, -16.181], [0.575, 3.736, -16.182], [0.569, 6.75, -16.15], [3.138, 3.729, -16.019], [-1.362, 5.271, -16.02], [-1.353, 2.251, -15.932], [1.169, 2.25, -15.617], [1.064, 5.237, -15.519], [-3.435, 3.762, -15.518], [2.316, 5.101, -13.912], [-2.181, 3.9, -13.911], [2.203, 2.248, -13.399], [2.228, 6.749, -11.638], [0.351, 2.253, -11.012], [-0.386, 6.756, -11.01], [0.0, 4.513, -9.27], [0.001, 8.998, -9.266], [2.247, 4.528, -7.829], [-2.252, 4.474, -7.828], [-2.25, 6.751, -6.324], [2.25, 6.751, -6.324], [0.0, 6.751, -4.631], [0.0, 2.25, -4.631], [0.0, 0.0, -2.94], [0.0, 4.501, -2.94], [2.25, 4.501, -1.47], [-2.25, 4.501, -1.47], [-2.25, 6.751, 0.0], [2.25, 6.751, 0.0], [0.0, 6.751, 1.693], [0.0, 2.25, 1.693], [0.0, 0.0, 3.384], [0.0, 4.501, 3.384], [2.25, 4.501, 4.854], [-2.25, 4.501, 4.854], [-2.25, 6.751, 6.324], [2.25, 6.751, 6.324], [0.006, 6.769, 8.03], [0.007, 2.225, 8.031], [-0.287, 4.499, 9.846], [-3.849, 4.494, 9.917], [2.217, 6.13, 10.628], [2.219, 2.86, 10.628], [-1.11, 4.493, 12.228], [-1.064, 7.489, 12.232], [-1.064, 1.499, 12.232], [1.342, 4.495, 12.589], [1.382, 1.454, 12.65], [1.379, 7.537, 12.65], [-0.564, 5.988, 12.869], [-0.563, 2.999, 12.87], [3.931, 4.494, 12.887], [0.533, 2.981, 14.323], [0.532, 6.005, 14.322], [-3.985, 4.494, 14.347], [-1.418, 7.494, 14.663], [-1.42, 1.496, 14.663], [-1.409, 4.494, 14.668], [1.109, 4.493, 14.998], [1.101, 7.497, 15.029], [1.102, 1.49, 15.029], [-2.28, 2.994, 16.421], [2.218, 4.493, 16.411], [-2.279, 5.992, 16.42], [-4.249, 4.495, 16.774], [0.26, 5.995, 16.763], [0.26, 2.994, 16.763], [2.778, 5.993, 17.117], [2.778, 2.992, 17.117], [-1.72, 4.493, 17.115], [-0.617, 1.49, 18.518], [-0.617, 7.494, 18.517], [-0.616, 4.492, 18.505], [-2.591, 2.996, 18.866], [1.911, 4.494, 18.862], [-2.591, 5.992, 18.865], [-4.559, 4.492, 19.225], [-0.06, 5.994, 19.208], [-0.06, 2.99, 19.208]]}, "structure_relaxed_in_r2scan": {"lattice_angstrom": [[4.5, 4.501, 0.0], [-4.5, 4.501, 0.0], [-2.255, 2.244, 38.927]], "species": ["B", "B", "B", "Nb", "Nb", "Nb", "B", "B", "B", "B", "B", "B", "Nb", "Nb", "Nb", "B", "B", "B", "Se", "Se", "Cd", "Cd", "Te", "Te", "Cd", "Cd", "Se", "Se", "Cd", "Cd", "Te", "Te", "Cd", "Cd", "Se", "Se", "Cd", "Cd", "Te", "Te", "Cd", "Cd", "Se", "Se", "Cd", "Cd", "Te", "Te", "Cd", "Cd", "Se", "Se", "B", "B", "B", "Nb", "Nb", "Nb", "B", "B", "B", "B", "B", "B", "Nb", "Nb", "Nb", "B", "B", "B", "B", "B", "B", "Nb", "Nb", "Nb", "B", "B", "B", "B", "B", "B", "Nb", "Nb", "Nb", "B", "B", "B"], "cartesian_positions_angstrom": [[3.471, 3.747, -18.351], [-1.029, 5.254, -18.351], [-1.044, 2.25, -18.32], [1.539, 2.25, -17.991], [-2.964, 3.745, -17.952], [1.536, 5.255, -17.952], [-0.418, 6.751, -17.668], [-0.445, 0.743, -17.661], [-0.445, 3.757, -17.661], [0.626, 0.757, -16.193], [0.626, 3.743, -16.193], [0.617, 6.751, -16.149], [3.224, 3.737, -16.005], [-1.276, 5.263, -16.005], [-1.256, 2.25, -15.927], [1.201, 2.25, -15.649], [1.106, 5.236, -15.53], [-3.394, 3.765, -15.53], [2.355, 5.078, -13.906], [-2.145, 3.923, -13.906], [1.939, 2.25, -13.393], [2.14, 6.751, -11.712], [0.241, 2.25, -10.947], [-0.447, 6.751, -10.994], [-0.027, 4.542, -9.254], [-0.027, 8.96, -9.254], [2.223, 4.526, -7.801], [-2.278, 4.475, -7.801], [-2.25, 6.751, -6.324], [2.25, 6.751, -6.324], [0.0, 6.751, -4.631], [0.0, 2.25, -4.631], [0.0, 0.0, -2.94], [0.0, 4.501, -2.94], [2.25, 4.501, -1.47], [-2.25, 4.501, -1.47], [-2.25, 6.751, 0.0], [2.25, 6.751, 0.0], [0.0, 6.751, 1.693], [0.0, 2.25, 1.693], [0.0, 0.0, 3.384], [0.0, 4.501, 3.384], [2.25, 4.501, 4.854], [-2.25, 4.501, 4.854], [-2.25, 6.751, 6.324], [2.25, 6.751, 6.324], [-0.006, 6.745, 8.022], [-0.006, 2.252, 8.022], [-0.45, 4.497, 9.868], [-4.087, 4.497, 9.933], [2.181, 6.111, 10.633], [2.181, 2.877, 10.633], [-1.128, 4.494, 12.246], [-1.068, 7.495, 12.233], [-1.068, 1.494, 12.232], [1.306, 4.494, 12.599], [1.35, 1.456, 12.636], [1.35, 7.532, 12.636], [-0.582, 5.996, 12.874], [-0.582, 2.992, 12.874], [3.907, 4.494, 12.909], [0.498, 2.976, 14.33], [0.498, 6.012, 14.33], [-4.025, 4.494, 14.348], [-1.495, 7.497, 14.655], [-1.495, 1.491, 14.654], [-1.447, 4.494, 14.642], [1.091, 4.494, 14.987], [1.083, 7.504, 15.014], [1.083, 1.484, 15.014], [-2.264, 2.998, 16.405], [2.232, 4.494, 16.404], [-2.264, 5.99, 16.405], [-4.233, 4.494, 16.795], [0.267, 6.001, 16.769], [0.267, 2.988, 16.769], [2.824, 5.996, 17.088], [2.824, 2.993, 17.088], [-1.679, 4.494, 17.097], [-0.539, 1.493, 18.511], [-0.539, 7.495, 18.511], [-0.538, 4.494, 18.493], [-2.476, 2.987, 18.838], [2.026, 4.494, 18.807], [-2.476, 6.001, 18.838], [-4.456, 4.494, 19.209], [0.05, 5.996, 19.192], [0.05, 2.992, 19.192]]}}], "notes_on_the_results": {"notes": ["in cells 1 and 2 the two interfaces together are rich in the semiconductor's anions, as the search could choose among a face's endings and add atoms; a real contact with fewer to draw on could have another barrier", "at electron barriers under 0.14 eV the Fermi level is inside r²SCAN's own conduction band, whose electrons may hold the barrier up", "the search could add or remove atoms at the chemical potentials given, as if from a reservoir, and the interface energy includes what that gained; had the two crystals been their only source, with pure elements left over or the alloy's proportions shifted, the same cells would give 2.10 J/m², or less if those elements reacted in turn", "along (001) this ordered alloy is a stack of pure planes, and the search tried only three of each face's four endings, so which parent compound's layer meets the contact, and a surplus of up to a plane, may come from that limit or from only a slight preference"]}, "run_times": ["structure search with the learned potential PET-MAD, 2 runs (88 to 103 atoms): 550 to 621 s each on 16 vCPUs (AMD EPYC).", "r²SCAN relaxation in our DFT code, 2 runs (88 to 103 atoms): 109 to 198 s each on 16 vCPUs (AMD EPYC).", "r²SCAN single point in our DFT code (103 atoms): 485 s on 16 vCPUs (Intel Xeon).", "r²SCAN single point in our DFT code (88 atoms): 99 s on 16 vCPUs (Intel Xeon)."]}